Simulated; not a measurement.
{"formula": "Sc4BiSb2", "space_group": "I-42d", "property": "electric field gradients and quadrupole couplings", "method": {"name": "r²SCAN", "program": "dft", "known_error": "In our tests on 74 crystals, none a known magnet or with a U, 83 quadrupole couplings lay typically 10% from the measured ones, but small ones can be far off, and in four salts with nearly degenerate d orbitals Fe's Mössbauer splittings were mostly 1.6 to 3 times too large."}, "notes": ["The gradients are for atoms at rest. Vzz is the tensor's principal value of largest size. A coupling is the size of eQVzz/h, for the isotope's tabulated quadrupole moment Q (Stone, IAEA, INDC(NDS)-0833, 2021, and for Bi arXiv:2503.19488). The gradients are calculated with harder PAW data than usual, which can change the gradients at elements other than Bi by about a tenth.", "Spin–orbit coupling is left out, which can move the gradients at and beside Bi and Sb. In our tests it moved some heavy elements' by next to nothing, and Bi's in Bi₂Se₃ by over half.", "The gradients are those of the magnetic state, whose order, uneven filling of the orbitals or slight distortion can give a site a gradient or an asymmetry that the structure's symmetry forbids. Where it makes a site's atoms differ, the largest is given. An NQR line leaves out the hyperfine field of that order, which would split it.", "The remaining notes are on the crystal's structure and ground state.", "r²SCAN can give a metal moments that are too large, or that the real one lacks, and can choose the wrong order."], "caution": "Some of these results are doubtful; see the notes after them.", "values": {"sites": {"Sc": {"Vzz_1e21_V_per_m2": 0.69, "asymmetry": 0.74, "isotope": "45Sc", "quadrupole_coupling_size_MHz": 3.67, "highest_NQR_line_MHz": 0.74}, "Bi": {"Vzz_1e21_V_per_m2": 10.7, "asymmetry": 0.0, "Vzz_axis": "along c", "isotope": "209Bi", "quadrupole_coupling_size_MHz": 109, "highest_NQR_line_MHz": 18.2}, "Sb": {"Vzz_1e21_V_per_m2": 4.28, "asymmetry": 0.54, "isotope": "121Sb", "quadrupole_coupling_size_MHz": 56.1, "highest_NQR_line_MHz": 16.0}}}, "structure": {"cell": {"a": 8.782, "c": 8.779}, "sites": [["Sc", "16e", 0.0799, 0.1694, 0.3014], ["Bi", "4a", 0, 0, 0], ["Sb", "8d", 0.373, 0.25, 0.125]], "relaxed_in": "r²SCAN", "starting_structure": "a calculated one from the Alexandria database"}, "ground_state": {"method": "r²SCAN", "program": "dft", "energy_above_hull_meV_per_atom": 32, "magnetic_order": "ferromagnetic"}, "notes_on_the_results": {"notes": ["By Löwdin's projections, Bi's p orbital along the axis of Vzz holds 1.33 electrons, and the two across it 1.36 each on average. These counts move charge from anions to cations, so they compare only between sites with like neighbours, and to about 0.03 electron. In our tests an imbalance of under 0.2 electron followed the gradient poorly.", "At Sc and Sb, a coarser mesh of k-points may change the gradient by up to a quarter, or by 0.04 × 10²¹ V/m² where it is small."]}, "run_times": {"this_property": ["r²SCAN single point with electric field gradients, 2 runs (14 atoms, spin-polarised, 800 eV cutoff): 1.7 min (256 k-points) and 3.1 min (500 k-points) on 16 vCPUs (AMD EPYC).", "r²SCAN single point (14 atoms, 256 k-points, spin-polarised): 93 s on 16 vCPUs (Intel Xeon).", "Together these used 1.7 vCPU-hours."]}}